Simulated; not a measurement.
{"formula": "Fe4PtAl5", "space_group": "P4/mmm", "property": "magnetocrystalline anisotropy and orbital moments", "method": {"name": "r²SCAN with spin–orbit coupling, in the projected form, by second variation, summed by tetrahedra", "program": "dft", "known_error": "On 20 ferromagnetic metals in our tests, given their measured structures and orders, it had the measured easy direction for 16 and the anisotropy constant within a factor of two for 10, but another order can reverse its sign. r²SCAN has no unique form for spins that can tilt. On 60 random magnets with small cells, in the DFT code but with smearing, older PAW data and coarser k-meshes, the spin–orbit part in its multicollinear form, which we trust less, differed from the projected form's by a median of 21%, and had the other sign for 6. In the projected form, second variation came within 10% of self-consistent runs for 56 of the 58 of those that had both."}, "notes": ["Spin–orbit coupling is added to the collinear state by second variation. In r²SCAN the spin moments within atomic spheres are Fe1 ±1.76, Fe2 ±2.23, Pt ±0.08 μB.", "With so heavy an element, second variation can be a third off a self-consistent result.", "The anisotropy is for 0 K, and includes the dipolar energy. We haven't tested the orbital moments against measurements.", "The remaining notes are on the crystal's structure and ground state.", "r²SCAN puts the magnetic metals Cr, Fe and Co too low in energy beside many of their compounds, so one that has been made can seem unstable, most of all where that element is among its competing phases.", "r²SCAN can give a metal moments that are too large, or that the real one lacks, and can choose the wrong order."], "values": {"anisotropy_constant_MJ_per_m3": 0.24, "anisotropy_energy_meV_per_magnetic_atom": 0.047, "easy_axis": "c", "direction_is_clear_of_the_k_point_error": true, "orbital_moments_μB": {"spins along c": {"Fe1": 0.04, "Fe2": 0.052, "Pt": 0.01}, "spins along a": {"Fe1": 0.042, "Fe2": 0.059, "Pt": 0.029}}}, "structure": {"cell": {"a": 2.988, "c": 14.219}, "sites": [["Fe", "2g", 0, 0, 0.2097], ["Fe", "2g", 0, 0, 0.4059], ["Pt", "1a", 0, 0, 0], ["Al", "1d", 0.5, 0.5, 0.5], ["Al", "2h", 0.5, 0.5, 0.1126], ["Al", "2h", 0.5, 0.5, 0.3035]], "relaxed_in": "r²SCAN", "starting_structure": "a calculated one from the Alexandria database"}, "ground_state": {"method": "r²SCAN", "program": "dft", "energy_above_hull_meV_per_atom": 91, "magnetic_order": "antiferromagnetic"}, "notes_on_the_results": {"notes": ["In the calculated order, spins are parallel out to 2.79 Å, and opposed in all of the Fe1–Fe1 pairs at 2.99 Å and in all of the Fe2–Fe2 pairs at 2.99 Å. An element's sites are numbered as they come in the structure. The real crystal's pattern can be another.", "The easy axis is c. Spins at right angles to it, along a, cost 0.047 meV per magnetic atom more, so K = 0.237 MJ/m³, to within about 0.021 from the k-points and how they are summed.", "In meV per magnetic atom, the energy along a less that along c is made of +0.0158 from spin–orbit coupling in second variation with smearing, +0.0016 from removing the smearing and +0.0296 from the dipolar fields between the atoms (without a sample's shape). Half the change in each element's spin–orbit energy is Fe +0.0161, Pt −0.0104, Al +0.0043. That splits what two elements cause together equally between them, and would add up to the first part if second order were exact. Here the shares add up to +0.0101, which is far from it, so they are at best a rough guide to which element causes the anisotropy.", "Orbital moments are means over a site's atoms, projected on orthogonalised (Löwdin) atomic orbitals, in second variation, and positive where parallel to the atom's spin.", "The dipolar part is summed over the spin density of the run without spin–orbit coupling. It leaves out each atom's field on itself, taking an atom to be all the points that lie nearest to it. With touching spheres as the atoms, it would be +0.0263 meV per magnetic atom, in place of +0.0296.", "In its projected form, r²SCAN sees the spin density only along the direction that is being tested, so a tilt of the spins away from that direction has no exchange field.", "The finest k-mesh has 1,944 points. The directions' energies are summed on it by tetrahedra, which have no smearing but converge more slowly with the k-mesh. The density, the spin and orbital moments and the elements' shares have a Gaussian smearing of 0.1 eV. The PAW data and the cutoff, of 627 eV, are the defaults of the DFT code."]}, "run_times": {"this_property": ["r²SCAN single point (20 atoms, 243 k-points, spin-polarised): 62 s on 4 vCPUs (Intel Xeon).", "NumPy and SciPy, dipolar sum over the spin density: 19 s on 4 vCPUs (Intel Xeon).", "r²SCAN single point with force-theorem magnetic anisotropy, continued from the converged state (20 atoms, 243 k-points, 1,944-point k-mesh for the non-self-consistent bands, spin-polarised): 17 min on 4 vCPUs (Intel Xeon).", "Together these used 73 vCPU-minutes."]}}